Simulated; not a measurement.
{"formula": "BeSiN2", "space_group": "Pna2_1", "property": "the elastic constants, and the bulk, shear and Young's moduli, in a hybrid", "method": {"name": "small strains in a hybrid, starting from the crystal as relaxed in PBE0", "program": "dft", "run_in": "PBE0", "as_run": ["The DFT code strained the relaxed crystal in PBE0. Its stresses are corrected for a coarse k-mesh by runs of r²SCAN."], "in_general": "The crystal is strained slightly along each independent direction, in the hybrid that relaxed it and its own magnetic order. Each cell's atoms are relaxed on a coarse k-mesh, and r²SCAN's change of stress on a fine one corrects for that, except in a magnetic or correlated insulator, or where a strain nearly closes r²SCAN's gap. The moduli are Hill's means at 0 K. The DFT code relaxes the crystal and each strained cell's atoms, and gives the stresses. Our own scripts combine them and fit the constants."}, "notes": ["The DFT code strained the relaxed crystal in PBE0. Its stresses are corrected for a coarse k-mesh by runs of r²SCAN."], "values": {"bulk_modulus_in_GPa": 240, "shear_modulus_in_GPa": 188, "Young's_modulus_in_GPa": 447}, "structure": {"cell": {"a": 4.962, "b": 5.73, "c": 4.66}, "sites": [["Be", "4a", 0.083, 0.1252, 0], ["Si", "4a", 0.0853, 0.6251, -0.0006], ["N", "4a", 0.0844, 0.1279, 0.3792], ["N", "4a", 0.0793, 0.6223, 0.3744]], "relaxed_in": "PBE0", "starting_structure": "a measured one from the Crystallography Open Database"}, "notes_on_the_results": {"notes": ["Elastic constants in GPa (atoms relaxed under strains of about 1%, x along a and y in the plane of a and b): C₁₁ = 530, C₁₂ = 129, C₁₃ = 84.7, C₂₂ = 493, C₂₃ = 83.2, C₃₃ = 545, C₄₄ = 168, C₅₅ = 160, C₆₆ = 195.", "A polycrystal, by Hill's mean: bulk modulus 240 GPa, shear modulus 188 GPa, Young's modulus 447 GPa, Poisson's ratio 0.19.", "Held at PBE0's lattice and not its own, and with its atoms relaxed, r²SCAN gives a bulk modulus of 242 GPa and a shear modulus of 189 GPa."]}, "run_times": {"this_calculation": ["r²SCAN relaxation in a fixed cell for the elastic constants, 7 runs (16 atoms, 150 k-points): from 6 s (3 steps) to 17 s (4 steps) on 16 vCPUs, summing to 77 s.", "PBE0 relaxation in a fixed cell for the elastic constants, 6 runs (16 atoms, 36 k-points, 2 steps): 8 to 13 s each on 16 vCPUs (AMD EPYC), summing to 58 s.", "r²SCAN single point for the elastic constants, 12 runs (16 atoms): from 6 s (36 k-points) to 18 s (150 k-points) on 4 vCPUs (AMD EPYC), summing to 1.9 min.", "Together these used 44 vCPU-minutes."]}}